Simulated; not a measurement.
{"material": "amorphous Al₆₅Hf₃₀Ta₅ oxide", "family": "amorphous high-κ oxides", "design": {"base": "Al", "second": "Ta", "second_percent": 5, "third": "Hf", "third_percent": 30, "fourth": null, "fourth_percent": 0, "nitrogen": 0}, "nominal_atomic_percent": {"Al": 24.07, "Hf": 11.11, "O": 62.96, "Ta": 1.85}, "method": "One cell of this glass, which learned potentials quenched from the melt and DFT then relaxed. One cell's values scatter about the glass's. Springs kept the hot anions from pairing. So fast a quench leaves more disorder than a real glass has, and the composition may really crystallise or unmix. VASP then calculated the cells in r²SCAN+rVV10 at one k-point, without spin. A cell counts as relaxed if no force is over 0.15 eV/Å. A learned potential proposes how the ions follow a strain or a field, and directions in which it slides are pinned. That can leave one cell's modulus a fifth too high. The moduli are Voigt's averages, an upper bound. Neighbours are counted within 1.32 times the cation's usual distance to its three nearest anions, and their means are over the cations. The mean bond length averages each kind of bond's median. The formation energy is from the elements' crystals and molecules, whose runs had their own cutoff and k-meshes, with no correction. The electrons' responses are plain r²SCAN's. The spectrum is of independent electrons on a finer mesh, with the empty bands raised by HSE06's shift. Tauc's line is fitted where α is 30,000 to 200,000 per cm, and no gap is given where it ends well below the cells' lowest transitions. The index is at 633 nm, from ε∞ in a finite field, with that spectrum's dispersion.", "check_against_measurements": {"summary": "Against measurements on dense films and bulk glasses of oxides and oxynitrides, this method's mean error, and its root-mean-square error in a change, were: density 1% low and 5% (45 cases); Young's modulus 18% low and 21% (29 cases); index 1% high and 3% (34 cases); dielectric constant κ 3% low and 37% (76 cases); Tauc gap 13% low and 23% (31 cases, and 1 with no value). Over amorphous materials of all sorts, they were 1% high and 2% for 50 bond lengths, and 1% high and 13% for 53 coordination numbers. No formation energy or thermal conductivity was compared.", "properties": {"density": {"bar": "met", "least_change_taken_as_resolved": "12%"}, "Young's modulus": {"bar": "missed, with an error in a change of 21% (23% among films), against a bar of 11% and 64% for predicting no change", "least_change_taken_as_resolved": "26%"}, "refractive index": {"bar": "missed, with an error in a change of 4.1% among films, against a bar of 3.5% and 19% for predicting no change", "least_change_taken_as_resolved": "7%"}, "dielectric constant κ": {"bar": "missed, with an error in a change of 37% (45% among films), against a bar of 15% and 90% for predicting no change", "least_change_taken_as_resolved": "57%"}, "Tauc gap": {"bar": "missed, with an error in a change of 23%, against a bar of 9% and 39% for predicting no change", "least_change_taken_as_resolved": "26%"}, "mean bond length": {"bar": "missed, with an error in a change of 2.7% among films, against a bar of 2% and 22% for predicting no change", "least_change_taken_as_resolved": "4%"}, "mean coordination number": {"bar": "missed, with an error in a change of 13% (15% among films), against a bar of 10% and 69% for predicting no change", "least_change_taken_as_resolved": "17%"}}}, "atoms_in_the_cell": {"Al": 24, "Hf": 11, "O": 63, "Ta": 2}, "density_g_per_cm3": 5.861, "youngs_modulus_gpa": 151.753, "mean_coordination": 5.162, "mean_bond_length_angstrom": 1.925, "formation_energy_ev_per_atom": -3.36, "static_dielectric_constant": 13.128, "refractive_index": 1.864, "tauc_gap_ev": 5.585, "bulk_modulus_gpa": 129.368, "shear_modulus_gpa": 58.165, "electronic_dielectric_constant": 3.398, "hse06_gap_between_levels_at_gamma_ev": 5.291, "failures": [], "structure_from_the_learned_potential": {"cubic_cell_side_angstrom": 10.417, "positions_angstrom": {"Al": [[4.789, 10.111, 5.508], [5.931, 7.7, 3.669], [2.344, 2.022, 6.489], [1.639, 5.818, 9.1], [1.152, 7.767, 6.903], [5.98, 2.386, 1.844], [8.948, 2.498, 7.278], [0.301, 4.877, 6.607], [8.502, 6.019, 2.876], [3.059, 10.41, 7.905], [6.738, 5.246, 5.248], [9.198, 9.976, 7.42], [7.09, 0.004, 3.561], [1.473, 8.549, 9.56], [9.415, 6.916, 9.748], [9.365, 3.679, 4.237], [9.163, 2.49, 1.758], [5.852, 2.453, 6.89], [5.164, 2.419, 4.323], [5.303, 10.357, 10.202], [7.193, 3.037, 9.699], [9.876, 4.146, 9.718], [3.885, 7.21, 5.547], [4.07, 7.503, 0.212]], "Hf": [[2.911, 0.246, 1.71], [4.045, 5.404, 2.961], [6.357, 7.579, 7.591], [3.476, 4.68, 6.708], [10.177, 0.4, 4.498], [8.85, 7.942, 5.368], [0.79, 4.885, 2.038], [2.159, 2.503, 3.694], [6.506, 5.81, 10.364], [3.805, 2.763, 9.658], [0.636, 1.329, 9.921]], "O": [[8.349, 9.939, 4.639], [1.696, 3.732, 6.698], [2.625, 3.907, 2.29], [9.598, 0.867, 0.995], [10.382, 6.56, 5.991], [2.229, 8.92, 8.011], [0.686, 3.98, 3.942], [5.619, 3.81, 10.092], [9.739, 2.566, 8.831], [3.546, 2.886, 5.227], [10.368, 9.124, 6.413], [1.238, 0.958, 2.804], [3.257, 5.515, 4.92], [1.158, 1.575, 5.296], [4.806, 6.26, 1.233], [1.545, 9.975, 0.092], [7.574, 6.266, 1.418], [9.373, 8.242, 0.494], [3.82, 1.253, 3.271], [7.228, 2.456, 8.002], [4.982, 1.416, 0.75], [0.109, 5.685, 0.17], [5.163, 3.613, 2.839], [0.161, 3.132, 0.665], [3.303, 0.391, 6.23], [9.169, 4.238, 2.316], [5.834, 5.924, 3.925], [0.018, 8.839, 3.922], [4.878, 8.582, 6.415], [9.225, 1.995, 3.54], [5.699, 1.177, 5.726], [4.982, 6.134, 6.709], [7.743, 7.557, 3.689], [10.276, 6.498, 3.004], [4.141, 7.54, 3.771], [2.226, 6.322, 2.39], [8.13, 4.485, 9.758], [2.243, 6.236, 7.412], [1.984, 1.435, 8.204], [7.441, 6.564, 6.229], [6.052, 3.659, 5.608], [8.209, 4.997, 4.333], [5.719, 9.452, 4.086], [7.851, 8.885, 7.044], [2.248, 8.968, 2.519], [4.376, 3.017, 7.684], [4.276, 9.221, 0.672], [6.5, 1.627, 3.339], [4.425, 0.559, 8.83], [2.745, 4.399, 9.39], [2.216, 7.948, 5.388], [2.433, 7.164, 10.112], [2.452, 1.824, 0.404], [9.21, 1.023, 6.471], [9.421, 3.714, 6.114], [7.452, 9.889, 1.931], [5.273, 7.218, 9.336], [0.116, 5.027, 8.343], [0.285, 7.553, 8.691], [6.915, 9.931, 9.703], [7.76, 6.899, 9.074], [9.625, 10.302, 9.075], [7.522, 2.394, 0.908]], "Ta": [[1.502, 7.709, 3.571], [8.478, 9.841, 0.385]]}}, "structure_relaxed_by_dft": {"cubic_cell_side_angstrom": 10.409, "positions_angstrom": {"Al": [[4.771, 10.106, 5.488], [5.923, 7.695, 3.645], [2.346, 2.027, 6.493], [1.651, 5.809, 9.089], [1.156, 7.767, 6.908], [5.983, 2.387, 1.84], [8.935, 2.494, 7.266], [0.3, 4.868, 6.594], [8.495, 6.015, 2.868], [3.057, 10.404, 7.905], [6.728, 5.248, 5.252], [9.18, 9.966, 7.414], [7.089, 0.001, 3.557], [1.447, 8.543, 9.565], [9.402, 6.905, 9.744], [9.35, 3.676, 4.233], [9.154, 2.487, 1.758], [5.842, 2.448, 6.881], [5.156, 2.409, 4.313], [5.307, 10.347, 10.2], [7.192, 3.042, 9.686], [9.872, 4.148, 9.706], [3.881, 7.21, 5.547], [4.064, 7.496, 0.208]], "Hf": [[2.905, 0.242, 1.712], [4.039, 5.395, 2.958], [6.355, 7.58, 7.58], [3.485, 4.681, 6.697], [10.173, 0.394, 4.499], [8.848, 7.928, 5.36], [0.792, 4.878, 2.037], [2.153, 2.494, 3.703], [6.497, 5.809, 10.354], [3.798, 2.748, 9.657], [0.636, 1.338, 9.923]], "O": [[8.347, 9.925, 4.632], [1.7, 3.738, 6.684], [2.619, 3.897, 2.295], [9.59, 0.869, 1.0], [10.393, 6.55, 5.981], [2.209, 8.925, 8.018], [0.681, 3.97, 3.94], [5.613, 3.807, 10.075], [9.728, 2.566, 8.821], [3.549, 2.895, 5.22], [10.355, 9.113, 6.417], [1.234, 0.954, 2.801], [3.241, 5.523, 4.91], [1.157, 1.572, 5.304], [4.808, 6.263, 1.237], [1.534, 9.971, 0.102], [7.584, 6.281, 1.404], [9.395, 8.235, 0.496], [3.819, 1.242, 3.286], [7.219, 2.467, 7.99], [4.984, 1.414, 0.75], [0.103, 5.683, 0.175], [5.158, 3.607, 2.832], [0.161, 3.132, 0.664], [3.299, 0.402, 6.232], [9.163, 4.237, 2.315], [5.818, 5.921, 3.929], [0.03, 8.83, 3.93], [4.868, 8.585, 6.41], [9.214, 1.994, 3.538], [5.691, 1.172, 5.716], [4.999, 6.124, 6.686], [7.731, 7.546, 3.686], [10.27, 6.49, 3.01], [4.128, 7.538, 3.761], [2.226, 6.312, 2.38], [8.125, 4.492, 9.755], [2.262, 6.244, 7.407], [1.996, 1.45, 8.213], [7.45, 6.552, 6.234], [6.047, 3.656, 5.605], [8.194, 4.996, 4.326], [5.716, 9.439, 4.08], [7.836, 8.882, 7.028], [2.245, 8.956, 2.516], [4.362, 3.007, 7.674], [4.274, 9.211, 0.672], [6.497, 1.622, 3.33], [4.419, 0.561, 8.835], [2.742, 4.393, 9.394], [2.218, 7.957, 5.396], [2.425, 7.162, 10.104], [2.447, 1.823, 0.417], [9.204, 1.018, 6.465], [9.409, 3.709, 6.106], [7.44, 9.867, 1.926], [5.26, 7.206, 9.323], [0.135, 5.017, 8.333], [0.28, 7.537, 8.678], [6.912, 9.915, 9.686], [7.751, 6.902, 9.065], [9.623, 10.288, 9.069], [7.52, 2.395, 0.9]], "Ta": [[1.512, 7.69, 3.578], [8.48, 9.828, 0.381]]}}, "run_times": ["melt and quench on the learned potential PET-MAD-S 1.6 (with VASP's single points, to correct its pressure), 6 runs (100 to 102 atoms): 4,837 to 5,953 s each on 4 vCPUs (AMD EPYC).", "r²SCAN+rVV10 relaxation in VASP, 6 runs (100 to 102 atoms): 247 to 517 s each on 16 vCPUs (AMD EPYC).", "r²SCAN response to a field in VASP, 4 runs (100 atoms): 890 to 1,333 s each on 16 vCPUs (AMD EPYC, Intel Xeon).", "r²SCAN+rVV10 force constants in VASP, 4 runs (100 atoms): 441 to 698 s each on 16 vCPUs (AMD EPYC).", "r²SCAN+rVV10 elastic constants in VASP, 6 runs (100 to 102 atoms): 826 to 1,442 s each on 16 vCPUs (AMD EPYC).", "HSE06 levels in VASP, 4 runs (100 atoms): 123 to 255 s each on 16 vCPUs (AMD EPYC).", "r²SCAN optical spectrum in VASP, 4 runs (100 atoms): 456 to 961 s each on 16 vCPUs (AMD EPYC, Intel Xeon)."]}